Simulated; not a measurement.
{"formula": "CuZn2GaSe4", "space_group": "I-42m", "property": "point defect", "of": {"defect": "Mg on Ga's site"}, "method": {"name": "r²SCAN supercell at one k-point, searched from several starting structures in PBEsol, corrected for its size, and set against HSE06's band edges", "program": "VASP 6.6.1, with our DFT code for the band edges and the permittivity, and pydefect 0.10.1 for the correction", "known_error": "Twenty-four acceptors' levels were 0.26 eV from measured ones on average, and mostly too deep; formation energies were 0.5 eV off for Schottky and Frenkel pairs, nearly all in halides, and a like calculation of neutral oxygen vacancies was 0.8 eV off."}, "notes": ["Charges from +1 to −1 were calculated, in a supercell of 48 atoms whose images lie 10.5 Å apart. There, at one mean-value k-point, away from Γ, VASP relaxed seven defect structures with PBEsol, and then, with r²SCAN, the best at each charge that the defect held. A relaxation stops, often at its first step in the second functional, once it is predicted to gain under 4 meV more in the first or 8 meV in the second, and that gain is counted. One that runs out of steps may have up to 50 meV left. The size correction (after Kumagai and Oba) uses a static permittivity of 10.3 to 10.5 by axis.", "Only the nearest neighbours are listed, so longer bonds may be left out.", "The remaining notes are on the crystal's structure and ground state.", "r²SCAN puts Cu's and Ag's filled d levels too high, so such a compound's gap is typically 0.6 to 1.1 eV too narrow, and can close."], "structure": {"cell": {"a": 5.641, "c": 11.197}, "sites": [["Cu", "2a", 0, 0, 0], ["Zn", "4d", 0, 0.5, 0.25], ["Ga", "2b", 0, 0, 0.5], ["Se", "8i", 0.2492, 0.2492, 0.1226]], "relaxed_in": "r²SCAN", "starting_structure": "a calculated one from the Materials Project"}, "values": {"host_band_gap_eV": 1.8, "stable_charges": [0, -1], "transition_levels": [{"charges": "0/-1", "above_valence_band_eV": 0.06, "below_conduction_band_eV": 1.74, "kind": "shallow acceptor"}], "formation_energy_with_fermi_level_at_valence_band_top_eV": {"0": 1.05, "-1": 1.11}, "formation_energy_with_fermi_level_in_mid_gap_eV": 0.21, "growth_for_these_energies": {"favours_the_defect": "most", "chemical_potentials_from_elements_at_0_K_eV": {"Mg": -2.47, "Ga": -1.34}, "in_equilibrium_with": ["solid CuGaSe₂ from the Materials Project", "solid MgSe from the Materials Project", "solid Cu₂GaSe₃ from OQMD"]}}, "ground_state": {"method": "r²SCAN", "program": "our DFT code", "energy_above_hull_meV_per_atom": 4, "magnetic_order": "none"}, "notes_on_the_results": {"notes": ["Aligned by the mean electrostatic potential, HSE06's valence-band top lies 0.55 eV below r²SCAN's, and its conduction-band bottom 0.22 eV above r²SCAN's, whose gap is 1.04 eV with the supercell's settings. Unless it is said below, a deep level stays put while those edges move, so its depth changes by that edge's shift.", "The level (0/−1) is shallow: no deeper state of its hole was found by a search that began in PBEsol, and a hydrogen-like model with a calculated band mass of 0.48 free-electron masses binds it by roughly 0.06 eV.", "At a charge of −1, it has 4 Se at 2.51 Å, where Ga had 4 Se at 2.43 Å.", "These energies put the crystal 4 meV per atom above its competing phases of other formulas, which is within the functional's error, so it is taken as level with them, which narrows the chemical potentials' range or fixes them.", "With the Fermi level less than 0.69 eV below the conduction-band bottom its energy is below zero, so it would form until it had pushed the Fermi level back."]}, "run_times": {"this_property": ["Our DFT code, r²SCAN single point (8 atoms, 75 k-points): 8 s on 4 vCPUs (Intel Xeon 6975P-C).", "Our DFT code, HSE06 single point (8 atoms, 75 k-points): 33 s on 16 vCPUs (AMD EPYC).", "Our DFT code, r²SCAN single point with band energies (8 atoms, 5×5×5 k-mesh, bands at 4 k-points): 11 s on 4 vCPUs (AMD EPYC).", "Our DFT code, r²SCAN DFPT Γ-point phonons, permittivity and Born charges with their ground state (8 atoms, 147 k-points, 8×8×8 k-mesh for the density and further k-points of its own for the field's response): 67 s on 16 vCPUs (AMD EPYC).", "pydefect, finite-size charge corrections, 6 runs: 2 s each on 4 vCPUs (AMD EPYC), summing to 12 s.", "Its runs, timed or not, include those on the perfect crystal, and any on an element, but not those behind its hull of competing phases."]}}